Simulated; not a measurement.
{"material": "amorphous Si₉₂N₈ at 2.439 g/cm³", "nominal_atomic_percent": {"N": 8.0, "Si": 92.0}, "how_its_cells_were_made": "Learned potentials (NEPs) cooled 6 melts of about 100 atoms (starting temperature 2400 to 3200 K) at 5.6 to 310 K/ps, at the stated density. Of several coolings of each, the amorphous one of lowest energy was annealed by the learned potential PET-MAD. The amorphous ones were 5 from NEP89 and 1 from the NEP fitted to PBEsol. VASP, in r²SCAN+rVV10 without spin, then relaxed each glass's atoms at 0 K. Springs hindered gas molecules from forming while it was hot. The density is an input. So fast a quench leaves far more dangling bonds than a real film has, and the composition may really crystallise or unmix.", "cell": "Number 5 of 6. One cell's values scatter about the glass's.", "atoms_in_the_cell": {"N": 8, "Si": 92}, "structure": {"method": "A learned potential's quench, last relaxed in r²SCAN+rVV10 by our DFT code.", "cubic_cell_side_angstrom": 12.244, "positions_angstrom": {"N": [[5.13, 9.86, 11.14], [2.72, 2.68, 6.33], [7.8, 4.28, 10.19], [0.34, 2.55, 4.74], [2.28, 5.38, 6.9], [6.38, 6.03, 1.29], [5.4, 8.78, 1.63], [8.14, 8.32, 1.0]], "Si": [[12.2, 0.27, 7.03], [11.07, 1.63, 8.6], [5.23, 5.08, 2.49], [3.49, 7.46, 9.32], [11.03, 7.55, 2.59], [6.59, 9.95, 4.25], [10.23, 0.9, 1.19], [9.65, 1.91, 3.2], [8.64, 0.63, 4.83], [1.33, 8.59, 5.88], [5.77, 1.28, 3.54], [4.67, 8.65, 0.04], [3.02, 11.19, 2.58], [10.36, 5.05, 4.25], [5.18, 6.41, 12.1], [0.4, 11.11, 11.93], [7.58, 3.45, 11.7], [7.31, 11.76, 0.72], [8.64, 1.24, 11.85], [9.1, 9.17, 10.26], [7.61, 6.49, 7.64], [11.56, 9.8, 2.53], [2.74, 10.83, 8.71], [3.56, 3.7, 10.87], [8.48, 9.84, 0.14], [4.65, 9.61, 2.99], [1.98, 4.62, 3.66], [4.12, 1.85, 7.03], [6.02, 3.22, 7.31], [9.84, 7.3, 4.57], [6.79, 7.76, 1.92], [5.43, 2.59, 11.77], [3.6, 0.71, 8.95], [8.61, 4.0, 3.16], [2.37, 8.44, 0.32], [9.41, 7.07, 0.92], [6.47, 10.37, 8.18], [9.58, 5.2, 7.7], [10.39, 11.65, 5.75], [2.42, 12.0, 4.73], [6.23, 6.74, 5.78], [5.34, 4.6, 5.58], [4.63, 9.58, 9.46], [3.1, 6.4, 0.96], [10.53, 10.86, 0.75], [7.76, 1.74, 6.75], [1.65, 10.8, 6.6], [12.12, 5.44, 2.72], [9.57, 0.32, 9.84], [3.45, 6.36, 3.24], [5.28, 11.48, 11.77], [8.13, 8.76, 8.18], [6.43, 3.56, 3.82], [2.16, 2.1, 10.05], [2.66, 7.1, 7.18], [10.75, 10.51, 9.34], [3.42, 0.09, 0.64], [11.54, 3.63, 5.67], [11.27, 8.15, 6.24], [8.04, 5.1, 1.16], [2.98, 4.3, 5.72], [9.35, 5.07, 9.98], [9.9, 7.15, 10.93], [4.61, 1.76, 1.58], [7.48, 0.26, 8.67], [11.98, 6.66, 10.14], [4.67, 5.53, 10.02], [1.47, 0.92, 11.94], [0.67, 4.74, 7.31], [1.35, 10.02, 1.53], [0.38, 3.24, 9.17], [2.18, 4.47, 0.27], [3.12, 8.36, 4.26], [7.53, 7.78, 4.15], [0.8, 10.16, 9.88], [1.45, 1.64, 5.72], [4.46, 8.2, 6.12], [4.64, 0.29, 5.38], [11.91, 1.52, 3.49], [0.08, 1.93, 1.24], [3.36, 3.63, 2.04], [11.51, 6.48, 7.84], [11.48, 4.47, 10.78], [9.82, 2.9, 7.09], [12.19, 4.18, 0.73], [1.54, 8.03, 10.49], [5.64, 0.85, 10.13], [7.37, 11.85, 3.15], [12.03, 11.4, 4.16], [10.02, 9.86, 7.2], [6.61, 4.8, 8.99], [5.43, 10.45, 6.16]]}}, "density": {"method": "It's an input.", "g_per_cm3": 2.44}, "pressure": {"method": "The static pressure at that density, in r²SCAN+rVV10 by our DFT code.", "known_error": "It was within 1.5 GPa of VASP's in 19 films. It depends on the quench, and isn't a prediction of a deposited film's stress.", "gpa": 2.7}, "thermal_conductivity": {"method": "Calculated by the harmonic theory of Allen and Feldman, in r²SCAN+rVV10 without spin, by our plane-wave PAW DFT code. That relaxed the cell's atoms again at its volume, to 0.003 eV/Å, and found its force constants by perturbation theory, at 500 eV and the k-point (¼, ¼, ¼). They were interpolated to 4×4×4 wavevectors, with the long-ranged forces of the Born charges. A mode's diffusivity sums its couplings to the others by the heat flux, and we gave that sum's delta function a Gaussian's standard deviation of 1.2 meV, which is four spacings of the lower half of the modes. The modes have Bose–Einstein statistics, and the structure is frozen at every temperature. Anharmonicity, the long free paths of sound waves, any electrons' heat and a film's interfaces are left out.", "known_error": "It failed its check, and can read far too low. For 17 films of silicon nitride, silicon and carbon at room temperature, it gave a median 0.7 of the measured value, and 0.4 to 1.0 for eight in ten. It told them apart no better than one constant does. Hydrogenated silicon came out at a third of the measured value, and a bulk diamond-like carbon at under a tenth. Three carbon films read 0.8 to 1.5 at room temperature, and 0.4 to 0.9 at 100 K.", "cautions": ["Some of these results are doubtful; see the notes after them."], "at_300_k_w_per_m_k": 0.849, "along_x_y_and_z_at_300_k_w_per_m_k": [0.854, 0.918, 0.774], "by_temperature_w_per_m_k": {"100 K": 0.483, "150 K": 0.652, "200 K": 0.751, "250 K": 0.811, "300 K": 0.849, "400 K": 0.891, "500 K": 0.912, "600 K": 0.924}, "notes_on_the_results": {"cautions": ["In this cell, halving or doubling the Gaussian changes the value at 300 K by 11%.", "In this cell, halving or doubling the Gaussian changes the value at 100 K by 18%."]}}, "dielectric_response": {"method": "Perturbation theory in r²SCAN+rVV10 by our DFT code, on a shifted 2×2×2 mesh, with the ions' part from the harmonic modes at Γ. One soft mode can dominate that part in a cell.", "known_error": "These weren't checked against measurements, and defect levels in a quenched cell's gap can inflate them. In 16 cells the electronic constant was a median 7% above that of a method in VASP, and the static one 11%.", "electronic_dielectric_constant": 15.9, "static_dielectric_constant": 17.2, "mean_born_charges_e": {"N": -3.83, "Si": 0.33}}, "run_times": ["r²SCAN+rVV10 relaxation, perturbation theory with a field and Allen–Feldman sums in our DFT code (100 atoms): 902 s on 16 vCPUs (AMD EPYC)."]}